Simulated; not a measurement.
{"formula": "Mg2RhHg2", "space_group": "I4/mmm", "property": "plasma frequency and Fermi velocity", "method": {"name": "r²SCAN", "program": "The DFT code and BoltzTraP2 26.3.1", "known_error": "In our tests on 28 metals, its plasma frequencies missed the measured ones by 13% in the median and were mostly too high, most of all in the magnets Fe and FeSn, at 1.7 and 2.6 times the measured."}, "notes": ["BoltzTraP2 interpolated the bands from 218 irreducible k-points. The sums over the Fermi surface are at 300 K, without spin–orbit coupling. The plasma frequency is Drude's, unscreened. All electrons are taken to have one mean free path λ, which isn't calculated. Correlations that make electrons heavier are left out."], "values": {"plasma_frequency_eV": 6.25, "rms_fermi_velocity_1e5_m_per_s": 9.41, "resistivity_times_mean_free_path_1e-16_ohm_m2": 12.6, "lowest_plasma_frequency_eV": 5.72, "highest_plasma_frequency_eV": 7.19, "resistivity_times_mean_free_path_along_best_axis_1e-16_ohm_m2": 10.0, "resistivity_times_mean_free_path_along_worst_axis_1e-16_ohm_m2": 14.5}, "structure": {"cell": {"a": 3.178, "c": 18.629}, "sites": [["Mg", "4e", 0, 0, 0.4218], ["Rh", "2a", 0, 0, 0], ["Hg", "4e", 0, 0, 0.1869]], "relaxed_in": "r²SCAN", "starting_structure": "a calculated one from the Alexandria database"}, "ground_state": {"method": "r²SCAN", "program": "dft", "energy_above_hull_meV_per_atom": 12, "magnetic_order": "none"}, "notes_on_the_results": {"notes": ["The plasma frequency is 5.72 eV in the ab plane and 7.19 along c, with a root mean square of 6.25. On their own k-mesh, these sums have 0.32 states per eV and atom at the Fermi level.", "The resistivity times λ is 14.5 × 10⁻¹⁶ Ω m² in the ab plane and 10.0 along c, with a harmonic mean of 12.6."]}, "run_times": {"this_property": ["r²SCAN single point with band energies, 3 runs (5 atoms, 576 k-points): from 11 s (bands at 108 k-points) to 15 s (bands at 218 k-points) on 4 vCPUs (Intel Xeon), summing to 40 s.", "BoltzTraP2, band interpolation and Boltzmann transport, 2 runs (5 atoms): 11 s (5 bands, 108 irreducible k-points) and 11 s (6 bands, 218 irreducible k-points) on 4 vCPUs (Intel Xeon).", "Together these used 4.1 vCPU-minutes."]}}